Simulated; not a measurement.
{"formula": "ScF3", "space_group": "Pm-3m", "property": "point defect", "of": {"defect": "interstitial F"}, "method": {"name": "r²SCAN supercell at one k-point, searched from several starting structures in PBEsol, relaxed in VASP, given its energies by single points in our DFT code, corrected for its size, and set against HSE06's band edges", "program": "VASP 6.6.1 for the supercells' structures, with our DFT code for their energies, our DFT code for the band edges and the permittivity, and pydefect 0.10.1 for the correction", "known_error": "This sort of defect wasn't checked systematically, but donors' levels deeper than 0.1 eV were 0.4 eV from measured ones on average, and anion vacancies' 0.6 eV; formation energies were 0.5 eV off for Schottky and Frenkel pairs, nearly all in halides, and a like calculation of neutral oxygen vacancies was 0.8 eV off. All those tests but the oxygen vacancies' had VASP's energies for the supercells, and not our DFT code's. The cells weren't relaxed again in our DFT code, which would usually change the energies only slightly. A capture's relaxation and emission peak are more sensitive to that."}, "notes": ["Charges from +1 to −1 were calculated, in a supercell of 48 atoms whose images lie 9.9 Å apart. There, at one mean-value k-point, away from Γ, VASP relaxed eight defect structures with PBEsol, and then, with r²SCAN, the best at each charge that the defect held. A relaxation stops, often at its first step in the second functional, once it is predicted to gain under 4 meV more in the first or 8 meV in the second, and that gain is counted. One that runs out of steps may have up to 50 meV left. The size correction (after Kumagai and Oba) uses a static permittivity of 7.4.", "The remaining notes are on the crystal's structure and ground state.", "The gap of a halide in r²SCAN is typically 25 to 35% too narrow, by our tests."], "caution": "Some of these results are doubtful; see the notes after them.", "values": {"host_band_gap_eV": 8.8, "stable_charges": [1, 0, -1], "transition_levels": [{"charges": "+1/0", "above_valence_band_eV": 1.1, "below_conduction_band_eV": 7.69}, {"charges": "0/-1", "above_valence_band_eV": 2.45, "below_conduction_band_eV": 6.34}], "formation_energy_with_fermi_level_at_valence_band_top_eV": {"+1": 0.72, "0": 1.83, "-1": 4.28}, "formation_energy_with_fermi_level_in_mid_gap_eV": -0.12, "growth_for_these_energies": {"favours_the_defect": "most", "chemical_potentials_from_elements_at_0_K_eV": {"F": -1.09}, "in_equilibrium_with": ["F₂ gas at 1000 K and 1 bar"]}, "opposite_growth": {"chemical_potentials_from_elements_at_0_K_eV": {"F": -5.67}, "in_equilibrium_with": ["elemental Sc"], "adds_to_formation_energy_eV": 4.58}, "unpaired_electrons": {"+1": 0, "0": 1, "-1": 0}, "capture_of_a_carrier": {"charge_before": 0, "captures": "electron", "zero_phonon_line_eV": 6.34, "relaxation_energy_eV": 3.04, "mean_phonon_energy_meV": 61, "huang_rhys_factor": null, "classical_barrier_to_nonradiative_capture_eV": null, "emission_peak_if_radiative_eV": 3.31, "emission_width_at_300_K_eV": 1.11}}, "structure": {"cell": {"a": 4.03}, "sites": [["Sc", "1a", 0, 0, 0], ["F", "3d", 0.5, 0, 0]], "relaxed_in": "r²SCAN", "starting_structure": "a calculated one from the Materials Project"}, "ground_state": {"method": "r²SCAN", "program": "our DFT code", "energy_above_hull_meV_per_atom": 0, "magnetic_order": "none"}, "notes_on_the_results": {"notes": ["Aligned by the mean electrostatic potential, HSE06's valence-band top lies 1.04 eV below r²SCAN's, and its conduction-band bottom 0.73 eV above r²SCAN's, whose gap is 7.03 eV with the supercell's settings. Unless it is said below, a deep level stays put while those edges move, so its depth changes by that edge's shift.", "The formation energies and levels are from single points in our DFT code with r²SCAN, at the same k-point, on the structures that VASP relaxed: the perfect cell's and the defect's at charges of +1, 0 and −1. The elements' energies are our DFT code's too, as the chemical potentials are. The structures, the spins, the orbitals that decide which states count and the relaxation that follows a capture are VASP's. So are r²SCAN's own gap and band edges above, and the energy by which the perfect crystal traps a carrier, which therefore compares only roughly with the energies here.", "At a charge of −1, it has 2 Sc at 2.07 to 2.10 Å and 1 F at 2.33 Å, and one F atom has moved 1.2 Å away from it. At a charge of 0, with one unpaired electron and 97% of the atoms' spin on two F, it has 1 F at 1.89 Å and 2 Sc at 2.25 Å, and one F atom has moved 0.9 Å away from it. At a charge of +1, it has 2 F at 1.70 Å.", "From its element at 0 K, whatever else that would form, it costs 1.09 eV less.", "At a charge of 0 the defect can capture an electron from the conduction-band bottom, which frees 6.34 eV. The atoms then move, by 4.0 amu^½ Å in mass-weighted distance, and give 3.04 eV to phonons, so the emission peaks at 3.31 eV. Of that relaxation, 0.73 eV is the correction for the cell's size, mostly for the ions' polarisation beyond it. The motion and its forces are only those within the cell. By the forces that set off that motion, the phonons' mean energy is 61 meV. That makes the band 1.01 eV wide at half its height in the cold, and 1.11 eV at 300 K. The classical barrier to capture and the Huang–Rhys factor are too sensitive to the small forces that were left on the initial structure to be given. Any error in HSE06's gap passes into these energies. Stiff modes rule the phonons' mean energy, so a Huang–Rhys factor made from it would be a lower bound. The electron is taken from its band's edge, though by this method it first traps itself in this crystal, by 0.89 eV, which would lower the zero-phonon line by as much. In our tests in GaN, this method's emission peaks were 0.15 to 0.9 eV too low.", "F₂ is taken as no richer than at 1000 K and 1 bar, and all else is at 0 K. With the Fermi level less than 4.51 eV below the conduction-band bottom its energy is below zero, so it would form until it had pushed the Fermi level back.", "By this method, the last hole at a charge of +1 is bound hardly more deeply, if at all, than one that traps itself in the perfect crystal, which gains 1.77 eV with its self-interaction avoided. So it may belong or pass to the host, and that charge may not be stable. Each charge's spin was chosen at a k-point that splits degenerate levels, and in PBEsol unless another came close there, so a higher one may be the true one. Only the nearest neighbours are listed, so longer bonds may be left out. HSE06 often makes so wide a gap too narrow, by a few tenths of an eV or, in the widest, by over 2 eV, so levels may lie further from one edge or both than is given, and one just inside the true gap may be missed. The edges' error also passes into the formation energies of charged states, and of those with a shallow or localised carrier.", "The remaining notes are on the crystal's structure and ground state.", "The crystal's relaxation began in space group R32 with 4 atoms in the primitive cell, and ended within 0.03 Å of the higher symmetry of space group Pm-3m."]}, "run_times": {"this_property": ["Our DFT code, r²SCAN single point (4 atoms, 128 k-points): 5 s on 4 vCPUs (AMD EPYC).", "Our DFT code, HSE06 single point with band energies (4 atoms, 5×5×5 k-mesh, bands at 1 k-point): 17 s on 16 vCPUs (AMD EPYC).", "Our DFT code, r²SCAN single point with band energies (4 atoms, 7×7×7 k-mesh, bands at 4 k-points): 3 s on 4 vCPUs (AMD EPYC).", "Our DFT code, r²SCAN DFPT Γ-point phonons, permittivity and Born charges with their ground state (4 atoms, 128 k-points, further k-points of its own for the field's response): 9 s on 4 vCPUs (AMD EPYC).", "pydefect, finite-size charge corrections, 10 runs: 2 to 3 s each on 4 vCPUs (AMD EPYC), summing to 29 s.", "Our DFT code, r²SCAN single point, 4 runs (1 k-point): from 9 s (48 atoms) to 43 s (49 atoms, spin-polarised) on 4 vCPUs (Intel Xeon), summing to 94 s.", "Its runs, timed or not, include those on the perfect crystal, and any on an element, but not those behind its hull of competing phases."]}}